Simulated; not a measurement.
{"series": "XPS lines: Impurities in place of O at interface 1, in a stack of amorphous HfO₂ between Ti₃AlC(001) electrodes, by the element", "what_changes": "the element. The atom with the hole differs too, as each member says", "about": "These values are gathered from the members' own records, and the series may have further members that aren't given here. A pair of members is compared in the methods that have both. The methods disagree on it if two put it in opposite orders, each by more than any stated margin, and it's otherwise too close to tell if one is within that margin. Signs are counted likewise. A percentage is null where the mean size is within the margin. Agreement between methods doesn't show that they're right.", "quantities": [{"quantity": "the change that the defect makes in an atom's Al 2p binding energy, in eV", "methods_and_checks": ["XPS binding energies by ΔSCF in VASP 6.6.1, with plane waves to 420 eV and PAW potentials, in the meta-GGA r²SCAN, the meta-GGA LAK and the GGA PBEsol, each self-consistent. A binding energy is the total energy with one core electron taken from one atom, less the ground state's, with the atoms held. The valence electrons relax about the hole. The hole is spherical and has no spin, and the other core electrons are frozen, so there are no multiplets, spin–orbit splittings, satellites or widths. The structures were relaxed beforehand in our DFT code's r²SCAN. The runs have the one k-point (¼, ¼, 0), 0.2 eV of Gaussian smearing and no spin. The electron goes to the Fermi level, so the cell stays neutral. The hole's periodic images are removed by this study's own model of a Gaussian charge between grounded plates, with the oxide's calculated optical permittivity. The metal's electrons screen the hole, partly on its own atom, whose gain is counted in the bands within about 1 eV of the Fermi level. Holes are made only in the metal and within about 5.5 Å of it, since in so small a cell a further one and its images can pull the oxide's conduction band down to the Fermi level. The defect has the lowest form that a search found near its site, from starts that were built by rule or proposed by learned potentials. It's named as it was built, and its bonds show what it became. Only a few of the added and near atoms have a hole. Most near ones were picked for a bond to an added atom or for the largest change of their potential in our DFT code, so they aren't typical. The Fermi level sets its charge. Its own images are removed by that model too, with the static permittivity and a charge that is fitted to the far atoms' levels. Each binding energy is calculated as a difference from the same line in a gas, and put on an absolute scale by the measured Al 2p at 79.33 eV in Al(C₅H₇O₂)₃ (as given in Schaaf, Lawrence Berkeley Laboratory preprint LBL-4176, 1975, on an old scale that is probably about 0.2 eV low). A shift uses no measured value. Against measurements, this study's HSE06 values (r²SCAN's at metals) were off on average by 0.32 eV (28.4%) in 55 shifts of atoms at interfaces or defects (with the right sign in 50 of the 51 of 0.3 eV or more), 0.33 eV (12.1%) in 16 shifts between layers (with the right sign in 16 of the 16 of 0.3 eV or more) and 0.42 eV (42% of a typical shift of 1 eV) in 38 lines counted from another element's or from a metal's Fermi level. Our marks are 25% with nine right signs in ten for each of the first two groups, and 0.5 eV for the third. By those, the first misses. Without GeO₂'s values, whose miss led us to change Ge's PAW file, the first group was 0.29 eV (26.6%) off, and the first misses. 49 more measured values have no calculated one. A measured peak's assignment to a bonding is itself often inferred, and some were measured on another shell, as Ga's and Ge's 3d. As a test of the frozen core, HSE06's shifts between gas molecules were set against all-electron ΔSCF in PySCF: Al 2p was, on average over 2 shifts, 0.15 eV (12%) off. Each value is one atom's, in one small model, and atoms of one bonding differ by a few tenths of an eV in a glass. The core is frozen but for the hole."], "members": [{"member": "C in place of O (built at O237), 0.4 Å outside the electrode's outer plane at interface 1: Al85, bonded to the added C, with bonds to five Ti, one C and one Hf", "note": "With the defect, C286 lies 2.1 Å from the site of O237, on which it was put; 5 bonds beyond the defect's own atoms have formed or broken, so the changes include a rearrangement of the stack.", "r²SCAN": -0.26, "LAK": -0.28, "PBEsol": -0.19}, {"member": "Cl in place of O (built at O237), 1.9 Å into the amorphous HfO₂ from the electrode's outer plane at interface 1: Al85, bonded to the added Cl, with bonds to eight Ti and one Cl", "r²SCAN": -0.28, "LAK": -0.27, "PBEsol": -0.27}, {"member": "F in place of O (built at O237), 1.8 Å into the amorphous HfO₂ from the electrode's outer plane at interface 1: Al85, bonded to the added F, with bonds to eight Ti and one F", "r²SCAN": 0.1, "LAK": 0.12, "PBEsol": 0.11}, {"member": "N in place of O (built at O237), 1.6 Å into the amorphous HfO₂ from the electrode's outer plane at interface 1: Al85, bonded to the added N, with bonds to seven Ti and one N", "r²SCAN": -0.41, "LAK": -0.45, "PBEsol": -0.39}], "agreement": {"margin": 0.1, "all methods": {"on_each_member's_sign": {"agree": 3, "disagree": 0, "too_close_to_tell": 1}, "on_each_pair's_order": {"agree": 5, "disagree": 0, "too_close_to_tell": 1}}, "LAK against r²SCAN": {"on_each_member's_sign": {"agree": 3, "disagree": 0, "too_close_to_tell": 1}, "on_each_pair's_order": {"agree": 5, "disagree": 0, "too_close_to_tell": 1}, "mean_difference": -0.0075, "mean_absolute_difference_as_percent_of_the_mean_size": 8.6, "mean_absolute_difference_in_changes_between_members_as_percent_of_their_mean_size": 13.5}, "PBEsol against r²SCAN": {"on_each_member's_sign": {"agree": 3, "disagree": 0, "too_close_to_tell": 1}, "on_each_pair's_order": {"agree": 5, "disagree": 0, "too_close_to_tell": 1}, "mean_difference": 0.0275, "mean_absolute_difference_as_percent_of_the_mean_size": 10.5, "mean_absolute_difference_in_changes_between_members_as_percent_of_their_mean_size": 12.3}}}, {"quantity": "the change that the defect makes in an atom's Hf 4f binding energy, in eV", "methods_and_checks": ["XPS binding energies by ΔSCF in VASP 6.6.1, with plane waves to 420 eV and PAW potentials, in the meta-GGA r²SCAN, the meta-GGA LAK and the GGA PBEsol, each self-consistent. A binding energy is the total energy with one core electron taken from one atom, less the ground state's, with the atoms held. The valence electrons relax about the hole. The hole is spherical and has no spin, and the other core electrons are frozen, so there are no multiplets, spin–orbit splittings, satellites or widths. The structures were relaxed beforehand in our DFT code's r²SCAN. The runs have the one k-point (¼, ¼, 0), 0.2 eV of Gaussian smearing and no spin. The electron goes to the Fermi level, so the cell stays neutral. The hole's periodic images are removed by this study's own model of a Gaussian charge between grounded plates, with the oxide's calculated optical permittivity. The metal's electrons screen the hole, partly on its own atom, whose gain is counted in the bands within about 1 eV of the Fermi level. Holes are made only in the metal and within about 5.5 Å of it, since in so small a cell a further one and its images can pull the oxide's conduction band down to the Fermi level. The defect has the lowest form that a search found near its site, from starts that were built by rule or proposed by learned potentials. It's named as it was built, and its bonds show what it became. Only a few of the added and near atoms have a hole. Most near ones were picked for a bond to an added atom or for the largest change of their potential in our DFT code, so they aren't typical. The Fermi level sets its charge. Its own images are removed by that model too, with the static permittivity and a charge that is fitted to the far atoms' levels. Each binding energy is calculated as a difference from the same line in a gas. A shift uses no measured value. Against measurements, this study's HSE06 values (r²SCAN's at metals) were off on average by 0.32 eV (28.4%) in 55 shifts of atoms at interfaces or defects (with the right sign in 50 of the 51 of 0.3 eV or more), 0.33 eV (12.1%) in 16 shifts between layers (with the right sign in 16 of the 16 of 0.3 eV or more) and 0.42 eV (42% of a typical shift of 1 eV) in 38 lines counted from another element's or from a metal's Fermi level. Our marks are 25% with nine right signs in ten for each of the first two groups, and 0.5 eV for the third. By those, the first misses. Without GeO₂'s values, whose miss led us to change Ge's PAW file, the first group was 0.29 eV (26.6%) off, and the first misses. 49 more measured values have no calculated one. A measured peak's assignment to a bonding is itself often inferred, and some were measured on another shell, as Ga's and Ge's 3d. As a test of the frozen core, HSE06's shifts between gas molecules were set against all-electron ΔSCF in PySCF: Hf 4f was, on average over 3 shifts, 0.29 eV (21%) too large. Each value is one atom's, in one small model, and atoms of one bonding differ by a few tenths of an eV in a glass. The core is frozen but for the hole."], "members": [{"member": "C in place of O (built at O237), 0.4 Å outside the electrode's outer plane at interface 1: Hf137, 4.0 Å from the defect's centre, with bonds to six O and one Al", "note": "With the defect, C286 lies 2.1 Å from the site of O237, on which it was put; 5 bonds beyond the defect's own atoms have formed or broken, so the changes include a rearrangement of the stack. In r²SCAN, LAK and PBEsol the hole on Hf137 with the defect takes much of an electron from the metal, so its line is a well-screened state's, up to about 1 eV under the poorly screened one. In r²SCAN, LAK and PBEsol the hole on Hf137 in the clean stack takes much of an electron from the metal, so its line is a well-screened state's, up to about 1 eV under the poorly screened one.", "r²SCAN": -0.54, "LAK": -0.56, "PBEsol": -0.43}, {"member": "Cl in place of O (built at O237), 1.9 Å into the amorphous HfO₂ from the electrode's outer plane at interface 1: Hf137, bonded to the added Cl, with bonds to seven O and one Cl", "note": "In r²SCAN, LAK and PBEsol the hole on Hf137 with the defect takes much of an electron from the metal, so its line is a well-screened state's, up to about 1 eV under the poorly screened one. In r²SCAN, LAK and PBEsol the hole on Hf137 in the clean stack takes much of an electron from the metal, so its line is a well-screened state's, up to about 1 eV under the poorly screened one.", "r²SCAN": 0.21, "LAK": 0.22, "PBEsol": 0.2}, {"member": "F in place of O (built at O237), 1.8 Å into the amorphous HfO₂ from the electrode's outer plane at interface 1: Hf154, bonded to the added F, with bonds to five O and one F", "note": "In r²SCAN, LAK and PBEsol the hole on Hf154 with the defect takes much of an electron from the metal, so its line is a well-screened state's, up to about 1 eV under the poorly screened one. In r²SCAN, LAK and PBEsol the hole on Hf154 in the clean stack takes much of an electron from the metal, so its line is a well-screened state's, up to about 1 eV under the poorly screened one.", "r²SCAN": 0.11, "LAK": 0.11, "PBEsol": 0.12}, {"member": "N in place of O (built at O237), 1.6 Å into the amorphous HfO₂ from the electrode's outer plane at interface 1: Hf154, bonded to the added N, with bonds to five O and one N", "note": "In r²SCAN, LAK and PBEsol the hole on Hf154 in the clean stack takes much of an electron from the metal, so its line is a well-screened state's, up to about 1 eV under the poorly screened one.", "r²SCAN": -0.43, "LAK": -0.44, "PBEsol": -0.42}], "agreement": {"margin": 0.1, "all methods": {"on_each_member's_sign": {"agree": 4, "disagree": 0}, "on_each_pair's_order": {"agree": 4, "disagree": 0, "too_close_to_tell": 2}}, "LAK against r²SCAN": {"on_each_member's_sign": {"agree": 4, "disagree": 0}, "on_each_pair's_order": {"agree": 5, "disagree": 0, "too_close_to_tell": 1}, "mean_difference": -0.005, "mean_absolute_difference_as_percent_of_the_mean_size": 3.1, "mean_absolute_difference_in_changes_between_members_as_percent_of_their_mean_size": 3.6}, "PBEsol against r²SCAN": {"on_each_member's_sign": {"agree": 4, "disagree": 0}, "on_each_pair's_order": {"agree": 4, "disagree": 0, "too_close_to_tell": 2}, "mean_difference": 0.03, "mean_absolute_difference_as_percent_of_the_mean_size": 10.9, "mean_absolute_difference_in_changes_between_members_as_percent_of_their_mean_size": 12.9}}}, {"quantity": "the change that the defect makes in an atom's O 1s binding energy, in eV", "methods_and_checks": ["XPS binding energies by ΔSCF in VASP 6.6.1, with plane waves to 420 eV and PAW potentials, in the meta-GGA r²SCAN, the meta-GGA LAK and the GGA PBEsol, each self-consistent. A binding energy is the total energy with one core electron taken from one atom, less the ground state's, with the atoms held. The valence electrons relax about the hole. The hole is spherical and has no spin, and the other core electrons are frozen, so there are no multiplets, spin–orbit splittings, satellites or widths. The structures were relaxed beforehand in our DFT code's r²SCAN. The runs have the one k-point (¼, ¼, 0), 0.2 eV of Gaussian smearing and no spin. The electron goes to the Fermi level, so the cell stays neutral. The hole's periodic images are removed by this study's own model of a Gaussian charge between grounded plates, with the oxide's calculated optical permittivity. The metal's electrons screen the hole, partly on its own atom, whose gain is counted in the bands within about 1 eV of the Fermi level. Holes are made only in the metal and within about 5.5 Å of it, since in so small a cell a further one and its images can pull the oxide's conduction band down to the Fermi level. The defect has the lowest form that a search found near its site, from starts that were built by rule or proposed by learned potentials. It's named as it was built, and its bonds show what it became. Only a few of the added and near atoms have a hole. Most near ones were picked for a bond to an added atom or for the largest change of their potential in our DFT code, so they aren't typical. The Fermi level sets its charge. Its own images are removed by that model too, with the static permittivity and a charge that is fitted to the far atoms' levels. Each binding energy is calculated as a difference from the same line in a gas, and put on an absolute scale by the measured O 1s at 539.9 eV in H₂O (as given in Huang, J. Chem. Theory Comput., 20, 7990, 2024). A shift uses no measured value. Against measurements, this study's HSE06 values (r²SCAN's at metals) were off on average by 0.32 eV (28.4%) in 55 shifts of atoms at interfaces or defects (with the right sign in 50 of the 51 of 0.3 eV or more), 0.33 eV (12.1%) in 16 shifts between layers (with the right sign in 16 of the 16 of 0.3 eV or more) and 0.42 eV (42% of a typical shift of 1 eV) in 38 lines counted from another element's or from a metal's Fermi level. Our marks are 25% with nine right signs in ten for each of the first two groups, and 0.5 eV for the third. By those, the first misses. Without GeO₂'s values, whose miss led us to change Ge's PAW file, the first group was 0.29 eV (26.6%) off, and the first misses. 49 more measured values have no calculated one. A measured peak's assignment to a bonding is itself often inferred, and some were measured on another shell, as Ga's and Ge's 3d. Of the shifts in the first two groups, O's 12 were 0.50 eV (32.1%) off. As a test of the frozen core, HSE06's shifts between gas molecules were set against all-electron ΔSCF in PySCF: O 1s was, on average over 15 shifts, 0.02 eV (1%) off. Each value is one atom's, in one small model, and atoms of one bonding differ by a few tenths of an eV in a glass. The core is frozen but for the hole."], "members": [{"member": "C in place of O (built at O237), 0.4 Å outside the electrode's outer plane at interface 1: O185, 2.8 Å from the defect's centre, with bonds to two Hf and one Ti", "note": "With the defect, C286 lies 2.1 Å from the site of O237, on which it was put; 5 bonds beyond the defect's own atoms have formed or broken, so the changes include a rearrangement of the stack.", "r²SCAN": -0.43, "LAK": -0.44, "PBEsol": -0.39}, {"member": "Cl in place of O (built at O237), 1.9 Å into the amorphous HfO₂ from the electrode's outer plane at interface 1: O259, 3.2 Å from the defect's centre, with bonds to four Hf", "r²SCAN": 0.2, "LAK": 0.19, "PBEsol": 0.18}, {"member": "F in place of O (built at O237), 1.8 Å into the amorphous HfO₂ from the electrode's outer plane at interface 1: O259, 3.2 Å from the defect's centre, with bonds to four Hf", "r²SCAN": 0.16, "LAK": 0.16, "PBEsol": 0.15}, {"member": "N in place of O (built at O237), 1.6 Å into the amorphous HfO₂ from the electrode's outer plane at interface 1: O259, 3.4 Å from the defect's centre, with bonds to four Hf", "r²SCAN": -0.12, "LAK": -0.13, "PBEsol": -0.1}], "agreement": {"margin": 0.1, "all methods": {"on_each_member's_sign": {"agree": 3, "disagree": 0, "too_close_to_tell": 1}, "on_each_pair's_order": {"agree": 5, "disagree": 0, "too_close_to_tell": 1}}, "LAK against r²SCAN": {"on_each_member's_sign": {"agree": 4, "disagree": 0}, "on_each_pair's_order": {"agree": 5, "disagree": 0, "too_close_to_tell": 1}, "mean_difference": -0.0075, "mean_absolute_difference_as_percent_of_the_mean_size": 3.3, "mean_absolute_difference_in_changes_between_members_as_percent_of_their_mean_size": 1.4}, "PBEsol against r²SCAN": {"on_each_member's_sign": {"agree": 3, "disagree": 0, "too_close_to_tell": 1}, "on_each_pair's_order": {"agree": 5, "disagree": 0, "too_close_to_tell": 1}, "mean_difference": 0.0075, "mean_absolute_difference_as_percent_of_the_mean_size": 9.9, "mean_absolute_difference_in_changes_between_members_as_percent_of_their_mean_size": 9.7}}}]}